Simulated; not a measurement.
{"formula": "MgAg2Ga3", "space_group": "Cmmm", "property": "Bader charges", "method": {"name": "r²SCAN, with Bader's analysis of the density", "program": "our DFT code", "known_error": "In our tests on over 100 crystals, our DFT code's and VASP's mean charges of an element differed by 0.01 e in the median, and by about 0.3 e at most, in perchlorates, where our DFT code's match a calculation with all the electrons."}, "notes": ["Sites are numbered by element in the order of the structure's list, and are given only where an element's atoms differ by 0.05 e or more.", "A Bader charge is not an oxidation state: in a salt it's usually smaller, and in an alloy it also counts how the atoms share the space.", "Our own script averages the atoms' charges, and gives any maximum of the density on a bond between two like atoms of a non-metal or metalloid to those atoms.", "Electrons between the atoms, as in an electride, count as an atom's unless the density has a maximum there."], "values": {"mean_charges_e": {"Mg": 1.58, "Ag": -0.51, "Ga": -0.19}, "charges_of_unlike_sites_e": {"Ga1": 0.04, "Ga2": -0.3}, "mean_basin_volumes_Å3": {"Mg": 6.3, "Ag": 21.1, "Ga": 19.2}}, "structure": {"cell": {"a": 5.104, "b": 8.97, "c": 4.639}, "sites": [["Mg", "2a", 0, 0, 0], ["Ag", "4i", 0, 0.3346, 0], ["Ga", "2c", 0.5, 0, 0.5], ["Ga", "4j", 0, 0.1763, 0.5]], "relaxed_in": "r²SCAN", "starting_structure": "a calculated one from the Alexandria database"}, "ground_state": {"method": "r²SCAN", "program": "our DFT code", "energy_above_hull_meV_per_atom": 109, "magnetic_order": "none"}, "run_times": {"this_property": ["Our DFT code, r²SCAN single point with Bader charges (6 atoms, 900 k-points): 28 s on 4 vCPUs (AMD EPYC)."]}}